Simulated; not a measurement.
{"formula": "Na2Pd3S4", "space_group": "Fddd", "property": "relaxed structure and formation energy", "method": {"name": "r²SCAN", "program": "dft", "known_error": "On compounds other than oxides and halides in our tests, it missed measured formation enthalpies by 0.06 eV per atom and volumes by 1.6% on average. Its competing phases and elements may have used any of our builds. Put on one zero, their energies agreed within 0.13 meV per atom in nine of ten, but about one magnetic run in fifty ended in another state."}, "notes": ["The hull is built from a list of measured and predicted phases of these elements, in the same method. Most of those were relaxed by a learned potential and then loosely by DFT, which in a few left the potential's cell as it was.", "In our tests the cohesive energies of 22 transition metals missed by 0.4 eV per atom on average, and a compound carries its elements' errors in proportion.", "A label such as Pd1 counts that element's sites, in the structure's order."], "values": {"formation_energy_eV_per_atom": -0.7, "energy_above_hull_meV_per_atom": 69, "cohesive_energy_eV_per_atom": 3.62, "band_gap_eV": 0.8, "gap_is_direct": true, "least_direct_gap_eV": 0.8, "density_g_per_cm3": 4.4, "volume_Å3_per_atom": 20.67, "magnetic_order": "none", "dimensions_of_bonding": 3, "is_polar": false, "nearest_neighbours_Å": {"Pd–S": 2.33, "Na–S": 2.96}, "neighbours": {"Na": "4 S (2 at 2.96 and 2 at 3.15 Å) [NaS₄, with angles of 71, 82, 107 and 170°; 4 more S at 3.68 to 3.79 Å]", "Pd1": "4 S at 2.36 Å and 4 Pd at 2.95 Å [PdS₄ square, angles 82 to 98°]", "Pd2": "4 S (2 at 2.33 and 2 at 2.37 Å) and 2 Pd at 2.95 Å [PdS₄ square, angles 82 to 101°]", "S": "3 Pd (1 at 2.33, 1 at 2.36 and 1 at 2.37 Å) and 2 Na at 2.96 and 3.15 Å"}, "shortest_distances_of_other_pairs_Å": {"Na–Pd": 3.45, "Na–Na": 3.64}, "lowest_mixture_of_other_formulas": [{"formula": "Na2PdS2", "space_group": "Cmc2_1", "share_of_atoms": 0.556, "formation_energy_eV_per_atom": -0.996, "structure_is_from": "the Materials Project"}, {"formula": "PdS", "space_group": "P4_2/m", "share_of_atoms": 0.444, "formation_energy_eV_per_atom": -0.467, "structure_is_from": "the Materials Project"}], "energy_above_that_mixture_meV_per_atom": 61}, "structure": {"origin_choice": 2, "cell": {"a": 6.536, "b": 9.847, "c": 23.125}, "sites": [["Na", "16g", 0.125, 0.125, 0.5464], ["Pd", "8a", 0.125, 0.125, 0.125], ["Pd", "16g", 0.125, 0.125, 0.3732], ["S", "32h", 0.1154, 0.3064, 0.0581]], "relaxed_in": "r²SCAN", "before_relaxation": {"source": "a calculated one from the Open Quantum Materials Database", "space_group": "Fddd", "origin_choice": 2, "cell": {"a": 6.151, "b": 10.597, "c": 23.338}, "sites": [["Na", "16g", 0.125, 0.125, 0.5484], ["Pd", "8a", 0.125, 0.125, 0.125], ["Pd", "16g", 0.125, 0.125, 0.3727], ["S", "32h", 0.112, 0.2926, 0.0579]]}}, "notes_on_the_results": {"notes": ["DFT reaches this structure both by itself and after a learned potential has taken the relaxation's first steps. No distortion of lower symmetry was looked for, except any that an order of spins or orbitals brings, so the crystal may be unstable against one.", "Through its 4 S, Na shares edges with 2 Na and 1 Pd, and corners with 10 Pd. Through its 4 S, Pd1 shares edges with 4 Pd, and corners with 8 Na. Through its 4 S, Pd2 shares edges with 1 Na and 4 Pd, and corners with 6 Na.", "The formation energy is relative to bcc Na, fcc Pd (ferromagnetic in r²SCAN, unlike the real metal; the moments lower that metal by about 10 meV per Pd atom) and orthorhombic S₈.", "The crystal lies 69 meV per atom above another structure of this formula, one from our own calculations in space group Immm. That structure has a formation energy of −0.769 eV per atom and 18.6 Å³ per atom, and is listed with 9 atoms in its primitive cell. On its own mesh of k-points, that structure's gap is 0.8 eV in r²SCAN (a full calculation, which looks between those k-points, may find it up to 1 eV narrower, or closed).", "No moments survive from a start with parallel spins.", "The band gap is direct, at Γ. The valence bands are as high at a point near k = (0, 0, 0.5), to within 0.01 eV. Here k is in the reciprocal axes of the conventional cell.", "At its size, the gap in r²SCAN is typically 20 to 40% too narrow, by our tests, and can be under half the real one."]}, "run_times": {"relaxation_and_ground_state": ["The learned potential PET-MAD, first guess at the structure, which DFT may not use (18 atoms): 14 s on 4 vCPUs (Intel Xeon).", "r²SCAN single point, 4 runs (18 atoms): from 21 s (24 k-points, spin-polarised) to 28 s (96 k-points) on 4 vCPUs (Intel Xeon), summing to 1.7 min.", "r²SCAN relaxation (18 atoms, 75 k-points, 7 steps): 14 s on 16 vCPUs (Intel Xeon).", "r²SCAN relaxation, 2 runs (18 atoms): 16 s (24 k-points, 2 steps) and 17 s (15 k-points, 6 steps) on 4 vCPUs (Intel Xeon).", "r²SCAN single point with band energies (18 atoms, 64 k-points, bands at 74 k-points): 12 s on 16 vCPUs (Intel Xeon).", "r²SCAN single point with band energies (18 atoms, 64 k-points, bands at 12 k-points): 25 s on 4 vCPUs (Intel Xeon).", "Together these used 18 vCPU-minutes."]}}